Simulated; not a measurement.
{"material": "amorphous B₇₃Si₂₇ at 2.419 g/cm³", "family": "covalent amorphous films", "design": {"base": "B", "second": "Si", "second_percent": 27, "third": null, "third_percent": 0, "fourth": null, "fourth_percent": 0, "packing": 101}, "nominal_atomic_percent": {"B": 73.0, "Si": 27.0}, "method": "One cell of this glass, which learned potentials quenched from the melt and DFT then relaxed. One cell's values scatter about the glass's. Springs hindered gas molecules from forming while it was hot, and where there is Si they also hinder any O from bonding to C or H. The density is an input. So fast a quench leaves far more dangling bonds than a real film has, and the composition may really crystallise or unmix. VASP then calculated the cells in r²SCAN+rVV10 at one k-point, without spin. A cell counts as relaxed if no force is over 0.15 eV/Å. A learned potential proposes how the ions follow a strain or a field, and directions in which it slides are pinned. That can leave one cell's modulus a fifth too high. The moduli are Voigt's averages, an upper bound. Neighbours are counted within 0.4 Å of the sum of their covalent radii but not across four-membered rings, and their means are over the atoms other than hydrogen. The mean bond length averages each kind of bond's median, and leaves out bonds to hydrogen. The formation energy is from the elements' crystals and molecules, whose runs had their own cutoff and k-meshes, with no correction. The electrons' responses are plain r²SCAN's. The spectrum is of independent electrons on a finer mesh, with the empty bands raised by HSE06's shift. The index is at 633 nm, from ε∞ in a finite field, with that spectrum's dispersion. A defect's absorption can pull a cell's index below √ε∞.", "check_against_measurements": {"summary": "Against measurements on deposited films, at their measured densities, this method's mean error, and its root-mean-square error in a change, were: Young's modulus 15% high and 31% (9 cases, and 4 with no value); index 31% high and 76% (10 cases, and 7 with no value); dielectric constant κ 4% low and 23% (13 cases, and 1 with no value). Over amorphous materials of all sorts, they were 1% high and 2% for 50 bond lengths, and 1% high and 13% for 53 coordination numbers. The index did no better than predicting no change. No formation energy or thermal conductivity was compared.", "properties": {"Young's modulus": {"bar": "missed, with an error in a change of 31%, against a bar of 22% and 143% for predicting no change", "least_change_taken_as_resolved": "37%"}, "dielectric constant κ": {"bar": "missed, with an error in a change of 23%, against a bar of 15% and 40% for predicting no change", "least_change_taken_as_resolved": "27%"}, "mean bond length": {"bar": "missed, with an error in a change of 2.7% among films, against a bar of 2% and 22% for predicting no change", "least_change_taken_as_resolved": "4%"}, "mean coordination number": {"bar": "missed, with an error in a change of 13% (15% among films), against a bar of 10% and 69% for predicting no change", "least_change_taken_as_resolved": "17%"}}, "failed": {"refractive index": "an error in a change of 76%, against a bar of 3.5% and 18% for predicting no change"}}, "atoms_in_the_cell": {"B": 72, "Si": 27}, "density_g_per_cm3": 2.419, "youngs_modulus_gpa": 228.994, "mean_coordination": 5.414, "mean_bond_length_angstrom": 1.927, "formation_energy_ev_per_atom": 0.288, "pressure_gpa": -3.595, "bulk_modulus_gpa": 124.955, "shear_modulus_gpa": 95.848, "failures": [], "structure_from_the_learned_potential": {"cubic_cell_side_angstrom": 10.179, "positions_angstrom": {"B": [[7.197, 3.145, 3.635], [5.88, 4.135, 6.374], [7.556, 7.873, 10.112], [1.794, 7.514, 3.057], [2.519, 1.054, 3.286], [1.282, 0.871, 6.297], [2.637, 2.671, 0.08], [9.046, 7.611, 6.116], [3.631, 0.354, 8.657], [4.798, 7.059, 4.508], [0.812, 6.412, 4.084], [3.285, 10.088, 4.375], [2.909, 6.864, 6.938], [3.843, 1.452, 10.04], [1.635, 3.452, 8.979], [1.523, 5.221, 9.244], [4.389, 2.689, 4.705], [2.891, 3.3, 5.393], [7.799, 6.73, 8.758], [5.719, 5.7, 6.94], [0.595, 6.743, 8.48], [2.528, 9.725, 5.948], [4.102, 0.119, 6.905], [0.239, 8.147, 7.022], [2.838, 4.278, 10.023], [0.371, 7.885, 5.158], [3.224, 5.968, 9.884], [5.785, 5.991, 1.325], [7.161, 1.365, 3.372], [6.375, 8.078, 4.379], [7.158, 2.954, 6.759], [7.295, 6.881, 1.398], [6.171, 5.91, 8.591], [6.735, 1.757, 7.903], [1.791, 7.999, 7.951], [7.166, 5.407, 5.955], [4.172, 1.244, 3.708], [2.304, 6.444, 8.423], [3.341, 9.85, 0.043], [4.569, 6.91, 6.411], [4.615, 0.92, 5.364], [6.124, 7.598, 9.073], [5.568, 3.759, 4.053], [5.375, 2.844, 7.52], [0.237, 0.23, 9.383], [7.007, 3.83, 5.189], [4.213, 2.297, 6.425], [7.523, 5.043, 9.386], [9.181, 6.727, 7.642], [9.187, 9.134, 2.347], [6.12, 6.932, 5.696], [5.501, 0.727, 2.687], [9.371, 6.642, 4.708], [8.359, 6.269, 0.165], [7.315, 5.162, 0.975], [1.526, 9.709, 0.273], [2.889, 2.676, 3.766], [1.918, 8.14, 6.139], [0.808, 6.352, 2.273], [5.861, 2.436, 2.791], [0.026, 5.127, 5.128], [1.49, 2.192, 4.989], [8.077, 2.42, 5.078], [8.826, 5.839, 6.15], [5.0, 6.396, 9.92], [3.192, 6.942, 5.311], [5.905, 7.698, 0.655], [1.626, 0.433, 4.647], [2.491, 0.459, 7.451], [2.129, 9.473, 8.857], [5.929, 4.89, 10.103], [9.584, 5.717, 3.269]], "Si": [[7.931, 7.676, 3.088], [0.023, 2.315, 9.499], [5.582, 1.776, 0.915], [8.767, 0.877, 2.336], [10.026, 2.78, 1.668], [8.386, 4.274, 2.41], [6.206, 10.146, 4.552], [2.781, 5.844, 1.75], [7.907, 0.871, 6.5], [3.6, 8.346, 3.437], [8.718, 9.589, 0.14], [2.259, 1.034, 1.293], [7.345, 8.673, 6.139], [2.12, 3.557, 2.077], [7.343, 1.302, 9.73], [0.689, 8.366, 1.504], [4.891, 5.512, 3.118], [5.336, 8.585, 7.448], [4.734, 9.151, 1.441], [2.149, 5.242, 5.518], [4.67, 3.472, 9.39], [10.007, 10.17, 7.381], [0.122, 6.268, 0.27], [8.255, 3.326, 8.539], [9.94, 3.167, 4.761], [2.21, 2.54, 7.193], [0.384, 9.324, 3.829]]}}, "structure_relaxed_by_dft": {"cubic_cell_side_angstrom": 10.179, "positions_angstrom": {"B": [[7.106, 3.164, 3.563], [5.829, 4.116, 6.316], [7.538, 7.87, 10.111], [1.643, 7.791, 3.239], [2.855, 1.135, 3.248], [1.345, 0.853, 6.403], [2.705, 2.678, 0.062], [9.086, 7.69, 6.076], [3.757, 0.279, 8.682], [4.812, 7.025, 4.458], [0.791, 6.425, 4.045], [3.347, 10.098, 4.41], [2.91, 6.911, 6.905], [3.946, 1.473, 9.985], [1.596, 3.447, 9.01], [1.43, 5.23, 9.252], [4.16, 2.596, 4.594], [2.774, 3.351, 5.464], [7.789, 6.751, 8.747], [5.71, 5.632, 6.976], [0.589, 6.847, 8.469], [2.586, 9.777, 5.96], [4.18, 10.177, 6.888], [0.278, 8.157, 7.026], [2.846, 4.277, 9.985], [0.475, 7.968, 5.051], [3.281, 5.865, 9.744], [5.79, 5.949, 1.321], [7.3, 1.392, 3.478], [6.392, 8.026, 4.401], [7.125, 2.861, 6.644], [7.291, 6.867, 1.399], [6.188, 5.885, 8.582], [6.677, 1.81, 7.91], [1.828, 8.054, 7.907], [7.159, 5.399, 5.895], [4.486, 0.998, 3.777], [2.263, 6.432, 8.382], [3.429, 9.814, 0.049], [4.58, 6.819, 6.392], [4.631, 0.908, 5.447], [6.101, 7.566, 9.087], [5.403, 3.697, 3.999], [5.315, 2.869, 7.49], [0.225, 0.224, 9.44], [6.872, 3.897, 5.061], [4.137, 2.375, 6.401], [7.556, 5.047, 9.366], [9.153, 6.81, 7.598], [9.164, 9.099, 2.273], [6.128, 6.844, 5.643], [5.732, 0.555, 2.692], [9.342, 6.734, 4.659], [8.375, 6.291, 0.158], [7.33, 5.162, 0.956], [1.606, 9.766, 0.272], [2.301, 2.596, 4.002], [1.942, 8.193, 6.132], [0.959, 6.464, 2.281], [5.821, 2.281, 2.812], [10.137, 5.189, 5.031], [1.27, 2.309, 5.46], [7.96, 2.399, 4.991], [8.818, 5.889, 6.1], [4.996, 6.358, 9.921], [3.222, 6.972, 5.268], [5.885, 7.651, 0.67], [1.745, 0.73, 4.584], [2.633, 0.464, 7.459], [2.279, 9.458, 8.88], [5.959, 4.858, 10.088], [9.585, 5.758, 3.21]], "Si": [[7.963, 7.645, 3.096], [10.172, 2.292, 9.446], [5.616, 1.81, 0.904], [8.888, 0.871, 2.465], [9.877, 2.767, 1.553], [8.367, 4.292, 2.404], [6.224, 10.123, 4.624], [2.722, 5.522, 1.759], [7.881, 0.823, 6.538], [3.564, 8.358, 3.498], [8.713, 9.6, 0.133], [2.514, 1.071, 1.29], [7.321, 8.609, 6.174], [1.844, 3.368, 2.161], [7.337, 1.311, 9.698], [0.714, 8.424, 1.464], [4.8, 5.465, 3.045], [5.312, 8.538, 7.486], [4.775, 9.097, 1.493], [2.126, 5.31, 5.466], [4.652, 3.477, 9.363], [10.063, 10.161, 7.437], [0.137, 6.322, 0.252], [8.256, 3.327, 8.443], [9.785, 3.223, 5.073], [2.24, 2.567, 7.303], [0.439, 9.526, 3.763]]}}, "run_times": ["melt and quenches on learned NEPs in LAMMPS, and an anneal on PET-MAD-S 1.6, 6 runs (99 to 101 atoms): 4,695 to 5,380 s each on 4 vCPUs (AMD EPYC).", "r²SCAN+rVV10 relaxation in VASP, 6 runs (99 to 101 atoms): 274 to 701 s each on 16 vCPUs (AMD EPYC, Intel Xeon).", "r²SCAN response to a field in VASP, with no result, 3 runs: 3,795 to 5,031 s each on 16 vCPUs (AMD EPYC, Intel Xeon).", "r²SCAN+rVV10 elastic constants in VASP, 6 runs (99 to 101 atoms): 575 to 863 s each on 16 vCPUs (AMD EPYC, Intel Xeon).", "HSE06 levels in VASP, 4 runs (99 to 101 atoms): 40 to 62 s each on 16 vCPUs (AMD EPYC, Intel Xeon).", "r²SCAN optical spectrum in VASP, 4 runs (99 to 101 atoms): 208 to 268 s each on 16 vCPUs (AMD EPYC, Intel Xeon).", "r²SCAN response to a field in VASP (101 atoms): 1,155 s on 16 vCPUs (AMD EPYC).", "r²SCAN+rVV10 force constants in VASP (101 atoms): 373 s on 16 vCPUs (Intel Xeon)."]}